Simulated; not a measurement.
{"formula": "C18H32Cl2N12O4Zn", "space_group": "P-1", "property": "Bader charges", "method": {"name": "r²SCAN+rVV10, with Bader's analysis of the density", "program": "our DFT code", "known_error": "In our tests on over 100 crystals, our DFT code's and VASP's mean charges of an element differed by 0.01 e in the median, and by about 0.3 e at most, in perchlorates, where our DFT code's match a calculation with all the electrons."}, "notes": ["Sites are numbered by element in the order of the structure's list, and are given only where an element's atoms differ by 0.05 e or more.", "A Bader charge is not an oxidation state: in a salt it's usually smaller, and in an alloy it also counts how the atoms share the space.", "Our own script averages the atoms' charges, and gives any maximum of the density on a bond between two like atoms of a non-metal or metalloid to those atoms.", "The remaining notes are on the crystal's structure and ground state.", "In a crystal of molecules, the gap in r²SCAN+rVV10 was typically 35 to 45% narrower than by G₀W₀ in our tests."], "caution": "The crystal's structure or ground state is in some doubt; see the notes after the results.", "values": {"mean_charges_e": {"Zn": 1.33, "C": 0.62, "O": -1.24, "N": -1.33, "H": 0.31, "Cl": -0.77}, "charges_of_unlike_sites_e": {"C1": 0.4, "C2": 0.41, "C3": 1.04, "C4": 0.43, "C5": 1.05, "C6": 0.42, "C7": 0.36, "C8": 1.07, "C9": 0.36, "N1": -1.31, "N2": -1.35, "N3": -1.3, "N4": -1.3, "N5": -1.36, "N6": -1.34, "H1": 0.58, "H2": 0.11, "H3": 0.12, "H4": 0.51, "H5": 0.63, "H6": 0.08, "H7": 0.17, "H8": 0.15, "H9": 0.09, "H10": 0.6, "H11": 0.14, "H12": 0.11, "H13": 0.48, "H14": 0.6, "H15": 0.51, "H16": 0.11}, "mean_basin_volumes_Å3": {"Zn": 9.4, "C": 10.5, "O": 19.3, "N": 13.6, "H": 4.5, "Cl": 33.7}}, "structure": {"cell": {"a": 8.439, "b": 8.301, "c": 10.727, "alpha": 71.99, "beta": 80.18, "gamma": 67.61}, "sites": [["Zn", "1a", 0, 0, 0], ["C", "2i", 0.1082, 0.4823, 0.7666], ["C", "2i", 0.1297, 0.3329, 0.8715], ["C", "2i", 0.0695, 0.6514, 0.2389], ["C", "2i", 0.1628, 0.0775, 0.2116], ["C", "2i", 0.2538, 0.9153, 0.7613], ["C", "2i", 0.3046, 0.6679, 0.9176], ["C", "2i", 0.3124, 1.0443, 0.2638], ["C", "2i", 0.3641, 0.9022, 0.1105], ["C", "2i", 0.4202, 0.6295, 0.815], ["O", "2i", 0.0353, 0.8076, 0.5243], ["O", "2i", 0.3432, 0.6489, 0.4068], ["N", "2i", -0.0182, 0.7503, 0.133], ["N", "2i", 0.0187, 0.5097, 0.3013], ["N", "2i", 0.2017, 0.8472, 0.883], ["N", "2i", 0.196, 0.9882, 0.116], ["N", "2i", 0.3845, 0.7876, 0.717], ["N", "2i", 0.4387, 0.9342, 0.1975], ["H", "2i", 0.0289, 0.081, 0.5355], ["H", "2i", 0.035, 0.1588, 0.2371], ["H", "2i", 0.1707, 0.5805, 0.7342], ["H", "2i", 0.0636, 0.4117, 0.3846], ["H", "2i", 0.1463, 0.762, 0.4767], ["H", "2i", 0.2134, 0.2828, 0.9511], ["H", "2i", 0.1674, 0.6789, 0.2728], ["H", "2i", 0.2033, 0.054, 0.7039], ["H", "2i", 0.2868, 0.5792, 1.0121], ["H", "2i", 0.3588, 0.5219, 0.4509], ["H", "2i", 0.3384, 0.0849, 0.3421], ["H", "2i", 0.4342, 0.8189, 0.0453], ["H", "2i", 0.4371, 0.1284, 0.7786], ["H", "2i", 0.4385, 0.6741, 0.4268], ["H", "2i", 0.4521, 0.8031, 0.6273], ["H", "2i", 0.5193, 0.5068, 0.8009], ["Cl", "2i", 0.3534, 0.256, 0.5248]], "relaxed_in": "r²SCAN+rVV10", "starting_structure": "a measured one from the Crystallography Open Database"}, "ground_state": {"method": "r²SCAN+rVV10", "program": "our DFT code", "energy_above_hull_meV_per_atom": 160, "magnetic_order": "none"}, "notes_on_the_results": {"notes": ["The remaining notes are on the crystal's structure and ground state.", "The crystal's relaxation moved far from the starting structure.", "Its volume ends 9% smaller and its cell's b ends 9% shorter than in the measured structure from which it began. The calculation leaves out thermal and zero-point expansion."]}, "run_times": {"this_property": ["Our DFT code, r²SCAN+rVV10 single point with Bader charges (69 atoms, 75 k-points): 73 s on 16 vCPUs (Intel Xeon)."]}}